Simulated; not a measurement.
{"step": "SiFI3* → SiFI2* + I*", "face": "CoSi(100)", "about": "Part of a network of reactions for the thermal atomic layer deposition of CoSi on itself. The slab was cut from the crystal at rev-vdW-DF2's lattice (a = 4.419 Å), and is 7.5 Å thick, with its lowest 50% of atoms held and Co and Si outermost. In rev-vdW-DF2 it had the lowest surface energy, by only 1 to 3%, of 29 endings of 6 low-index faces that aren't polar, each in its smallest cell, at chemical potentials midway between those of the film's equilibria with its two neighbouring solids. In rev-vdW-DF2's tests of this slab with Cl, CO and an adatom, a finer k-mesh than the energies' moved an energy of adsorption by up to 0.008 eV (0.5%), a wider cell (where the site was the same) by 0.005 eV (0.3%), and more held layers by 0.01 eV (0.7%), where the percentages are of those energies' mean size. The clean slab has no moment in rev-vdW-DF2, but r²SCAN+rVV10 has a magnetic state that is 20 meV an atom lower, which isn't used.", "method": "Plane-wave PAW DFT in our DFT code. rev-vdW-DF2 made the structures and vibrations, from starts that learned potentials proposed, and r²SCAN+rVV10, optB88-vdW and RPBE are single points on those structures. optB88-vdW is close kin to rev-vdW-DF2, so their agreement shows little, and RPBE has no dispersion, so it binds large fragments too weakly. A star marks what is adsorbed. Each fragment is alone in its cell on a clean face, where a film that grows is crowded and rough. Energies are electronic, with no zero-point energy unless they say so. The slab is Co48Si48, with its lowest 48 atoms held, in a cell of 1.17 nm² by 25 Å, with a dipole correction. Its k-mesh is 2×2 shifted for structures and 3×3 for energies, which are extrapolated from a Gaussian smearing of 0.2 eV. Each energy had a search for lower electronic states. rev-vdW-DF2's also tested for a magnet, and the other methods have spin only where it found one. Wavenumbers are with the slab held still, so by the reduced mass the stretch of a bond to one of its atoms is too low, by up to about half where that atom is much the lighter. Reactants and products are each at their lowest found, and apart, from runs that aren't among those timed here. For a metal complex that any cycle doses, a whole silane, H2, O2, O3 and N2O, that is only among the forms in which it lands from the gas. Free molecules and solids were relaxed in rev-vdW-DF2 too, in cells and meshes of their own, and each method has one cutoff for them and the slab. Atoms count as bonded within 1.22 times the sum of their covalent radii plus 0.1 Å, and hollows of different stacking aren't told apart.", "search": "The learned potential PET-MAD began 18 scans and 40 guesses with the bonds half made, and refined the lowest, which it also tried at 24 other places. Another learned potential climbed from 32 copies of the lowest tops. DFT tried 3 of the lowest paths, and a lower one may exist. Moves between sites and conformers are taken to be faster than the step. One calculator jumped between all these structures, which is the likely cause of any warning on its trajectory's energy.", "known_errors": ["Against 15 barriers of small molecules on Ru, Rh, Ir and NiAl, derived from measurements (three are those of functionals that match molecular beams, one of them RPBE), the mean absolute error was 0.41 eV (46% of the mean size) in rev-vdW-DF2, 0.50 (55%) in r²SCAN+rVV10, 0.35 (39%) in optB88-vdW and 0.16 (18%) in RPBE. On average rev-vdW-DF2 put the 7 from the gas 0.56 eV (77%) too low, the 5 splittings on the surface 0.29 eV (31%) too low and the 3 recombinations 0.28 eV (22%) too high. In rev-vdW-DF2, 29 differences between them of over 0.2 eV (0.87 on average) were 58% off, and 86% had the right sign. So rev-vdW-DF2 missed our pass mark (0.2 eV and 25%, with differences under 50% off and 85% right in sign). RPBE met it. Trends between faces are barely tested. No measured case had a halogen, a precursor or a large ligand, or was on Mo or a silicide.", "A random 162 steps were searched again on PET-MAD alone, about three times as hard and from another seed. In rev-vdW-DF2 its top was over 0.1 eV lower (about 14% of a typical barrier) in 24, and that much higher in 11. Only 10 of the lower ones were converged saddles that lead to the products, and those were at most 0.5 eV lower.", "As a test of the program alone, VASP made r²SCAN+rVV10 single points on the same structures for 1099 steps of smaller fragments without spin. Its barriers differed from our DFT code's by a mean 0.004 eV (0.6% of their mean size), and by at most 0.03."], "outcome": "The top is a saddle that was converged on DFT's forces, with a negative curvature along its mode. DFT relaxations from its two sides gave the structures before and after it. Those could stop at 0.05 eV/Å, so either may be a shelf and no true minimum.", "top_above_the_reactants_eV": {"rev-vdW-DF2": 0.13, "r²SCAN+rVV10": 0.12, "optB88-vdW": 0.11, "RPBE": 0.06, "range": "0.07 eV, 67% of their mean size (0.02 eV without RPBE)"}, "top_above_the_free_molecule_eV": {"rev-vdW-DF2": -2.71, "r²SCAN+rVV10": -2.87, "optB88-vdW": -2.74, "RPBE": -1.17, "range": "1.70 eV, 72% of their mean size (0.16 eV without RPBE)", "signs": "agree"}, "reaction_energy_eV": {"rev-vdW-DF2": -0.55, "r²SCAN+rVV10": -0.57, "optB88-vdW": -0.5, "RPBE": -0.65, "range": "0.15 eV, 26% of their mean size (0.07 eV without RPBE)", "signs": "agree"}, "rates": {"about": "By transition-state theory, at kT/h over the highest in free energy of the top and the two sides, with no tunnelling, diffusion or count of equivalent paths. Where two fragments meet, a constant is per site, and is to be multiplied by both coverages. The adsorbate's atoms vibrate harmonically on a rigid slab, with imaginary modes and those under 50 cm⁻¹ raised to that, which understates the entropy of what is loosely bound.", "°C": [200, 300, 400], "forward": {"rev-vdW-DF2_zero_point_change_to_the_top_eV": 0.0, "rev-vdW-DF2_prefactor_over_the_top_at_300_°C_per_s": "2.0e+12", "log10_rate_constant_per_s": {"rev-vdW-DF2": [10.9, 11.1, 11.3], "r²SCAN+rVV10": [11.0, 11.2, 11.4], "optB88-vdW": [11.1, 11.3, 11.5], "RPBE": [11.7, 11.8, 11.9], "range": [0.8, 0.7, 0.6], "range_without_RPBE": [0.2, 0.2, 0.2]}}, "backward": {"rev-vdW-DF2_zero_point_change_to_the_top_eV": 0.0, "rev-vdW-DF2_prefactor_over_the_top_at_300_°C_per_s": "1.2e+12", "log10_rate_constant_per_s": {"rev-vdW-DF2": [4.9, 6.1, 7.0], "r²SCAN+rVV10": [4.7, 6.0, 6.9], "optB88-vdW": [5.6, 6.7, 7.5], "RPBE": [4.5, 5.8, 6.7], "range": [1.1, 0.9, 0.8], "range_without_RPBE": [0.9, 0.7, 0.6]}}, "from_the_gas": {"about": "Of an ideal gas that is trapped at every collision, and then either leaves or takes this step, on 15 sites a nm².", "collisions_per_site_and_s_at_10_Pa": [3900.0, 3500.0, 3300.0], "log10_chance_per_collision": {"rev-vdW-DF2": [0.0, 0.0, 0.0], "r²SCAN+rVV10": [0.0, 0.0, 0.0], "optB88-vdW": [0.0, 0.0, 0.0], "RPBE": [0.0, 0.0, 0.0], "range": [0.0, 0.0, 0.0], "range_without_RPBE": [0.0, 0.0, 0.0]}}}, "in_rev-vdW-DF2": {"apart": {"SiFI3*": "Si to 1 Si; I to 1 Co (×3)", "SiFI2*": "Si to 1 Co; I to 1 Co (×2)", "I*": "I to 1 Co and 1 Si"}, "along_the_path": {"before": {"eV_against_the_top_on_the_structures_mesh": -0.13, "parting_Si2–I5_Å": 2.78, "bonded": "Si to 1 Si; I to 1 Co (×3)"}, "top": {"eV_against_the_top_on_the_structures_mesh": 0.0, "parting_Si2–I5_Å": 3.92, "bonded": "Si to 1 Si; I to 1 Co (×3)"}, "after": {"eV_against_the_top_on_the_structures_mesh": -0.05, "parting_Si2–I5_Å": 4.77, "bonded": "Si to 1 Si; I to 1 Co (×2); I to 1 Co and 1 Si"}}, "at_the_top": {"bonds_to_the_slab_Å": {"Si2–Si(s)": [2.42], "I3–Co(s)": [2.6], "I4–Co(s)": [2.6], "I5–Co(s)": [2.52]}, "own_bonds_Å": {"F1–Si2": 1.61, "Si2–I3": 2.64, "Si2–I4": 2.59}, "bader_charge_e": -0.47, "bader_charges_e": {"F1": -0.86, "Si2": 1.28, "I3": -0.25, "I4": -0.31, "I5": -0.34}, "work_function_eV": {"clean": 4.79, "with_it": 5.08}, "d_band_centre_of_the_bonded_atoms_when_clean_eV": -1.05, "largest_move_of_a_slab_atom_Å": 0.13, "wavenumbers_cm-1": "18i 24 35 46 53 75 95 97 110 124 139 169 273 322 823", "structure_Å": "F1 0.00 0.00 3.73; Si2 0.52 -0.61 2.34; I3 0.04 -3.19 2.56; I4 3.10 -0.60 2.60; I5 -3.38 -0.51 2.54; Si(s) 0.65 0.25 0.08; Co(s) -0.27 -3.85 0.06; Co(s) 2.88 -0.81 0.02; Co(s) -3.39 -0.78 0.04"}}, "run_times": ["a search for a fragment's poses with the learned potential PET-MAD (101 atoms): 1,172 s on 16 vCPUs (Intel Xeon).", "a search for a step's saddles with the learned potential PET-MAD (101 atoms): 1,092 s on 16 vCPUs (AMD EPYC).", "rev-vdW-DF2 search for a saddle and its ends in our DFT code, with the learned potential PET-MAD choosing the steps (101 atoms): 1,823 s on 16 vCPUs (Intel Xeon).", "rev-vdW-DF2 relaxation of a slab in our DFT code (96 atoms): 26 s on 16 vCPUs (AMD EPYC).", "rev-vdW-DF2 single point on a slab in our DFT code, with a search for lower electronic states, 3 runs (96 to 101 atoms): 18 to 555 s each on 16 vCPUs (AMD EPYC).", "r²SCAN+rVV10 single point on a slab in our DFT code, with a search for lower electronic states, 2 runs (96 to 101 atoms): 173 to 255 s each on 16 vCPUs (AMD EPYC, Intel Xeon).", "optB88-vdW single point on a slab in our DFT code, with a search for lower electronic states, 2 runs (96 to 101 atoms): 42 to 97 s each on 16 vCPUs (AMD EPYC).", "RPBE single point on a slab in our DFT code, with a search for lower electronic states, 2 runs (96 to 101 atoms): 36 to 61 s each on 16 vCPUs (AMD EPYC).", "searches for saddles and their ends with a learned potential, and not DFT (101 atoms): 20 s on one shared H100.", "rev-vdW-DF2 force constants of an adsorbate by finite differences in our DFT code (101 atoms): 482 s on 16 vCPUs (AMD EPYC)."]}